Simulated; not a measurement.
{"title": "CH₃Cl breaking its C–Cl bond, on bare bixbyite Y₂O₃(111)", "sort": "an etchant's dissociation", "process": "chemical etching, by neutral molecules or atoms in a vacuum, with no ions, light or solvent", "equation": "the surface + CH₃Cl(g) → CH₃ (on 1 O) + Cl (on 3 Y)", "notation": "A star marks an atom that is bound to the rest of the solid, a dot a dangling bond, and (g) one molecule or atom in the gas.", "surface": "bare bixbyite Y₂O₃(111).", "molecules": ["CH₃Cl, chloromethane"], "series": [{"series": "A molecule breaks one of its bonds on a bare surface (the surface: bare bixbyite Y₂O₃(111))", "what_changes": "the etchant", "here": "CH₃Cl"}, {"series": "A molecule breaks one of its bonds on a bare surface (the etchant: CH₃Cl)", "what_changes": "the surface and its site", "here": "bare bixbyite Y₂O₃(111)"}], "method": {"slab": "The slab was cut from the bulk crystal, with 3 trilayers, of which the lowest is held. Its back is bare and relaxed. For this record DFT relaxed all but the 40 held atoms of the slab's 120 (Y₄₈O₇₂), in a periodic cell of 14.97 by 14.97 Å at 120° (1.94 nm²) that is 25 Å high. The cell's sides and the held atoms' places were set beforehand, with our DFT code, another plane-wave PAW code.", "dft": "Plane-wave PAW DFT in VASP 6.6.1, with a cutoff of 500 eV, the Γ point alone, Gaussian smearing of 0.01 eV and a dipole correction. Each gas is one molecule in a box, at the same cutoff. The PAW datasets are VASP's C_GW_new, Cl_h, H_GW, O_GW_new and Y_sv, whose projectors are applied in real space on slabs. Structures were converged on r²SCAN+rVV10's own forces, to 0.03 eV/Å unless a doubt says otherwise, by our optimiser, in which a learned potential only chooses the next point. Each energy is then a single point from a fresh start, with its total moment held at a whole number. Where a closed shell on a slab had orbitals that polarise easily, or a narrow gap, a start with opposed moments was tried too, and a triplet if that won, if the gap was narrow or, in r²SCAN+rVV10, if one atom had filled and empty levels close together. A molecule with a small gap was tried at other total moments. Other methods began from r²SCAN+rVV10's moments, and on a slab kept an open shell's total. The lowest state is given, and that search can miss a lower one. The values in HSE06-D3(BJ), rev-vdW-DF2 and RPBE are such single points on r²SCAN+rVV10's structures, and not those methods' own minima or saddles. RPBE has no dispersion term, so can put a state that dispersion binds, as it does a large adsorbed molecule, far too high. Short launches in RPBE start each run, seed its spins, and print the charges of r²SCAN+rVV10's orbitals, which they then hold still. Their energies and forces, of which VASP can warn, aren't used. HSE06's exact exchange is on VASP's coarser grid (PRECFOCK = Fast), which by an estimate puts about 1% of such cases off by 0.02 to 0.05 eV, or over 10% of a small value.", "search": "Paths were searched with the potential PET-MAD (PET-MAD-S 1.6, learned from r²SCAN without spin), with D3(BJ) added. From 9 choices of reacting atoms it relaxed 109 poses with the bonds half made, tried to climb from 16 of them to saddles, and drove the bonds from 10 other starts, and found 25 paths, repeats included. 4 of the lowest paths were then tried in DFT. The record gives one that runs downhill from the gas if there is one, and otherwise the lowest, preferring those without side reactions. Each saddle has a negative curvature in DFT, and was followed down on both sides. A lower path, or another reaction altogether, may exist. Any barrier between the gas and the path's start wasn't searched for in DFT. Beside those counts, a second search from 36 new starts, with another learned potential, offered DFT no further path. The lowest product was sought from poses of the whole gas, and then by 184 relaxations in another learned potential, with the fragments set down at random sites or as in like cases' products. DFT relaxed 4 of the forms that those searches gave. The times that are listed leave out those searches' runs on the potentials.", "zero_point_terms": "They are harmonic, from the vibrations of 13 atoms at and around the reacting bonds, with all the others held. DFT's are from central differences of 0.03 Å, which soften the turning of an X–H, so that a free H₂'s or HF's reads up to about 200i cm⁻¹. "}, "known_errors": ["This sort of step hasn't been checked against measurements. Where 17 saddles from the same search were set against experiments, mostly for small molecules on silicon and metals, r²SCAN+rVV10's energy from the gas was off by 0.38 eV on average (70% of their mean size), and too low in 16. These checks, and any counts of repeated searches, are from calculations in our DFT code, another code. The quickest 26 of 28 steps that were searched afresh in both codes had the same sort of outcome, though in one a search found only a part of the path. Their r²SCAN+rVV10 barriers and other energies differed by a mean 0.018 eV (under 2%), and by at most 0.05 eV but for two reaction energies (0.13 and 0.28 eV), whose searches probably found different products. The other 2 weren't compared.", "In a random 44 steps with a whole barrier, a harder search from another seed moved that by a mean 0.04 eV (3%), and lowered no highest saddle by over 0.05 eV, but in two it found only a barrier 0.3 or 0.5 eV (5 or 48%) higher. Of eight with a partial or stray path, it lowered one by 1.05 eV (75% of those barriers' mean). Of 11 with no barrier, it gave a saddle in one. ", "Energies are electronic ones, extrapolated to no smearing, with no zero-point, thermal or entropy terms and no spin–orbit coupling. They hold for this slab and coverage, and the slab's size wasn't varied for this case.", "The usual search tries only some starts, at nearby pairs of sites, so for a dissociation it can miss a much easier route, such as an attack from another side or by a farther atom."], "doubts": ["Some of these results are doubtful; see the notes after them."], "reacting_bonds": {"mechanism_searched": "One C–Cl bond parts. The halves were drawn towards open atoms of the surface, but are free to end anywhere, or to part further.", "site_and_mechanism": "with Cl drawn to Y and C to O", "bonds_to_break": ["Cl125–C121"], "pairs_that_the_search_drew_together": ["Y103–Cl125", "O118–C121"]}, "outcome": "One saddle was found on the path.", "values": [{"quantity": "barrier", "definition": "The energy of the saddle less that of the path's start.", "eV": {"r²SCAN+rVV10": 1.4, "HSE06-D3(BJ)": 1.64, "rev-vdW-DF2": 1.31, "RPBE": 1.46}, "agreement": "The slab's 3 methods with dispersion span 0.33 eV, or 24% of r²SCAN+rVV10's value.", "zero_point_term_to_add_eV": {"r²SCAN+rVV10": -0.08}}, {"quantity": "saddle's energy from the gas", "definition": "The energy of the saddle less that of the reactants apart. It's negative where the saddle lies below the gas's level.", "eV": {"r²SCAN+rVV10": 0.48, "HSE06-D3(BJ)": 0.72, "rev-vdW-DF2": 0.48, "RPBE": 1.21}, "agreement": "The slab's 3 methods with dispersion agree on the sign, and span 0.24 eV, or 50% of r²SCAN+rVV10's value. RPBE, without dispersion, has the same sign as r²SCAN+rVV10.", "zero_point_term_to_add_eV": {"r²SCAN+rVV10": -0.05}}, {"quantity": "reverse barrier", "definition": "The energy of the saddle less that of the path's end.", "eV": {"r²SCAN+rVV10": 3.7, "HSE06-D3(BJ)": 3.99, "rev-vdW-DF2": 3.43, "RPBE": 3.41}, "agreement": "The slab's 3 methods with dispersion span 0.56 eV, or 15% of r²SCAN+rVV10's value.", "zero_point_term_to_add_eV": {"r²SCAN+rVV10": -0.09}}, {"quantity": "adsorption energy", "definition": "The energy of the path's start less that of the reactants apart. It's negative where the gas binds, before it reacts. Only places near the reacting sites were searched.", "eV": {"r²SCAN+rVV10": -0.92, "HSE06-D3(BJ)": -0.92, "rev-vdW-DF2": -0.83, "RPBE": -0.25}, "agreement": "The slab's 3 methods with dispersion agree on the sign, and span 0.09 eV, or 10% of r²SCAN+rVV10's value. RPBE, without dispersion, has the same sign as r²SCAN+rVV10.", "zero_point_term_to_add_eV": {"r²SCAN+rVV10": 0.03}}, {"quantity": "reaction energy", "definition": "The energy of the path's end less that of the reactants apart. It's negative where the step releases energy. The product is the minimum in which this path ends, and may not be the lowest.", "eV": {"r²SCAN+rVV10": -3.21, "HSE06-D3(BJ)": -3.27, "rev-vdW-DF2": -2.94, "RPBE": -2.19}, "agreement": "The slab's 3 methods with dispersion agree on the sign, and span 0.33 eV, or 10% of r²SCAN+rVV10's value. RPBE, without dispersion, has the same sign as r²SCAN+rVV10.", "zero_point_term_to_add_eV": {"r²SCAN+rVV10": 0.04}}], "rate_constants": {"about": "log₁₀ of rates in s⁻¹ over one saddle at one site, by harmonic transition-state theory. Each takes its method's energies, and r²SCAN+rVV10's quantum vibrations of the atoms that the zero-point terms cover, with those under 50 cm⁻¹ raised to that. The spread is that of the methods with dispersion. It isn't the whole error, since tunnelling, other paths, anharmonic motion and the other atoms' entropy are left out. None is given where a barrier is too low for the theory, or from a molecule that the method binds by under 3kT. They haven't been checked against measurements, and aren't rates of growth or etching.", "tables": [{"of": "From the gas over the saddle. It's for a free site and an ideal gas at 1 Torr, and holds while adsorbed molecules mostly desorb again. None is given where they would mostly fill the site.", "rates": [{"celsius": 250, "log10_per_second": {"r²SCAN+rVV10": -2.3, "HSE06-D3(BJ)": -4.6, "rev-vdW-DF2": -2.3, "RPBE": -9.3}, "spread_in_decades": 2.3}, {"celsius": 600, "log10_per_second": {"r²SCAN+rVV10": -0.1, "HSE06-D3(BJ)": -1.5, "rev-vdW-DF2": -0.1, "RPBE": -4.4}, "spread_in_decades": 1.4}]}, {"of": "From the path's start over the saddle. The molecule can desorb instead, so this doesn't rank gases by how readily they react.", "rates": [{"celsius": 25, "log10_per_second": {"r²SCAN+rVV10": -10.2, "HSE06-D3(BJ)": -14.3, "rev-vdW-DF2": -8.6, "RPBE": -11.1}, "spread_in_decades": 5.7}, {"celsius": 250, "log10_per_second": {"r²SCAN+rVV10": -0.4, "HSE06-D3(BJ)": -2.7, "rev-vdW-DF2": 0.5, "RPBE": -0.9}, "spread_in_decades": 3.2}, {"celsius": 600, "log10_per_second": {"r²SCAN+rVV10": 4.9, "HSE06-D3(BJ)": 3.5, "rev-vdW-DF2": 5.4, "RPBE": null}, "spread_in_decades": 1.9}]}, {"of": "Backwards from the path's end over the saddle.", "rates": [{"celsius": 25, "log10_per_second": {"r²SCAN+rVV10": -48.7, "HSE06-D3(BJ)": -53.8, "rev-vdW-DF2": -44.2, "RPBE": -43.9}, "spread_in_decades": 9.6}, {"celsius": 250, "log10_per_second": {"r²SCAN+rVV10": -22.4, "HSE06-D3(BJ)": -25.3, "rev-vdW-DF2": -19.8, "RPBE": -19.6}, "spread_in_decades": 5.5}, {"celsius": 600, "log10_per_second": {"r²SCAN+rVV10": -8.3, "HSE06-D3(BJ)": -10.0, "rev-vdW-DF2": -6.7, "RPBE": -6.6}, "spread_in_decades": 3.3}]}]}, "notes": ["A separate search over sites and conformers found no product of this equation alone that lies more than 0.05 eV below this path's."], "states": {"about": "All of these are r²SCAN+rVV10's, unless a key names another method. An atom's number is its place in the cell, and a bonded neighbour is any atom within about 1.3 times the sum of the covalent radii, which at a saddle can be a mere contact. Energies count from the surface before the step, with any arriving gas far away. An imaginary wavenumber is from DFT's curvature along a direction that the optimiser's model gave, so its size is roughly a lower limit. Stiff vibrations are the harmonic ones above 1300 cm⁻¹, of the atoms around the reacting bonds alone. A slab's gap and edges are those of the whole thin slab at its k-points, surface states and underside included, so they aren't the material's own. Where a molecule has no bound empty level, its LUMO is a state of its box. The dipole is the whole cell's, and is positive where its positive end is on top. Bader's charges are from VASP's smooth valence density, in basins that critic2 found, and in tests lay up to 0.23 e from those of our DFT code (about 6% of Si's, and 10% of H's). ", "in_order": [{"state": "the surface before the step", "is": "a minimum", "bonded_neighbours_Å": {"Y103": "O83 2.17, O118 2.18, O115 2.23, O85 2.26, O88 2.30", "O118": "Y103 2.18, Y95 2.20, Y100 2.21"}, "bader_charges_e": {"Y103": 2.17, "O118": -1.43}, "gap_eV": {"r²SCAN+rVV10": 3.49, "HSE06-D3(BJ)": 4.36}, "band_edges_from_the_vacuum_eV": {"r²SCAN+rVV10": {"highest_filled": -5.72, "lowest_empty": -2.22}, "HSE06-D3(BJ)": {"highest_filled": -6.38, "lowest_empty": -2.01}}, "dipole_e_Å": -0.02}, {"state": "the arriving gas", "is": "a molecule of CH₃Cl", "lengths_Å": {"Cl125–C121": 1.78}, "stiff_vibrations_per_cm": [1367, 1470, 1471, 3061, 3165, 3166], "bonded_neighbours_Å": {"C121": "H122 1.09, H123 1.09, H124 1.09, Cl125 1.78", "Cl125": "C121 1.78"}, "bader_charges_e": {"C121": 0.17, "Cl125": -0.28}, "homo_lumo_gap_eV": {"r²SCAN+rVV10": 7.01, "HSE06-D3(BJ)": 7.53}}, {"state": "the path's start", "is": "a minimum", "energy_eV": -0.92, "lengths_Å": {"Cl125–C121": 1.82, "Y103–Cl125": 3.34, "O118–C121": 3.13}, "stiff_vibrations_per_cm": [1363, 1428, 1487, 3014, 3136, 3185], "bonded_neighbours_Å": {"Y103": "O83 2.19, O118 2.21, O115 2.23, O85 2.25, O88 2.29", "O118": "Y103 2.21, Y95 2.22, Y100 2.22", "C121": "H122 1.09, H123 1.09, H124 1.09, Cl125 1.82", "Cl125": "C121 1.82, Y97 3.05"}, "bader_charges_e": {"Y103": 2.18, "O118": -1.43, "C121": -0.04, "Cl125": -0.39, "sum over the atoms from the gas": -0.02}, "gap_eV": {"r²SCAN+rVV10": 3.51, "HSE06-D3(BJ)": 4.39}, "dipole_e_Å": 0.27, "other_bonds_since_the_reactants": "Y97–Cl125 formed"}, {"state": "the saddle", "is": "a saddle", "energy_eV": 0.48, "lengths_Å": {"Cl125–C121": 2.55, "Y103–Cl125": 2.88, "O118–C121": 2.49}, "imaginary_wavenumber_per_cm": 470, "stiff_vibrations_per_cm": [1411, 1442, 3055, 3248, 3312], "bonded_neighbours_Å": {"Y103": "O83 2.22, O115 2.23, O88 2.25, O85 2.26, O118 2.26, Cl125 2.88", "O118": "Y95 2.26, Y103 2.26, Y100 2.29", "C121": "H124 1.08, H122 1.08, H123 1.09", "Cl125": "Y103 2.88, Y97 3.00"}, "bader_charges_e": {"Y103": 2.2, "O118": -1.31, "C121": -0.07, "Cl125": -0.66, "sum over the atoms from the gas": -0.21}, "gap_eV": {"r²SCAN+rVV10": 1.1, "HSE06-D3(BJ)": 2.05}, "dipole_e_Å": 0.25, "other_bonds_since_the_reactants": "Y97–Cl125 formed"}, {"state": "the path's end", "is": "a minimum", "energy_eV": -3.21, "lengths_Å": {"Cl125–C121": 3.87, "Y103–Cl125": 2.86, "O118–C121": 1.43}, "stiff_vibrations_per_cm": [1478, 1481, 1496, 2958, 3022, 3043], "bonded_neighbours_Å": {"Y103": "O88 2.19, O115 2.21, O83 2.24, O85 2.25, O118 2.41, Cl125 2.86", "O118": "C121 1.43, Y100 2.38, Y95 2.38, Y103 2.41", "C121": "H122 1.10, H124 1.10, H123 1.10, O118 1.43", "Cl125": "Y103 2.86, Y99 2.94, Y97 3.01"}, "bader_charges_e": {"Y103": 2.21, "O118": -1.31, "C121": 0.53, "Cl125": -0.82, "sum over the atoms from the gas": -0.29}, "gap_eV": {"r²SCAN+rVV10": 3.52, "HSE06-D3(BJ)": 4.39}, "dipole_e_Å": -0.07, "other_bonds_since_the_reactants": "Y97–Cl125 and Y99–Cl125 formed"}]}, "structures": {"about": "Positions in Å of the reacting groups and the atoms that hold them, with the vacuum along +z. The minima and saddles are r²SCAN+rVV10's. The slab is periodic in its plane, so two bonded atoms may be printed a cell apart.", "the path's start": "O83 13.20 0.93 11.98; O85 11.14 -1.83 12.21; O88 9.46 0.75 12.40; Y95 13.10 -2.96 12.97; Y97 9.67 -3.39 12.82; Y99 7.38 0.07 13.01; Y100 14.96 0.00 13.29; Y103 11.54 0.17 13.18; O115 11.37 2.32 13.75; O118 13.16 -1.04 14.07; C121 11.36 -2.38 16.26; H122 11.15 -2.27 17.32; H123 11.47 -3.41 15.94; H124 12.20 -1.78 15.91; Cl125 9.90 -1.74 15.38", "the saddle": "O83 13.20 0.91 12.00; O85 11.17 -1.82 12.18; O88 9.47 0.76 12.37; Y95 13.10 -2.98 12.91; Y97 9.69 -3.35 12.86; Y99 7.42 0.04 13.05; Y100 14.97 0.02 13.27; Y103 11.48 0.17 13.20; O115 11.36 2.33 13.73; O118 13.14 -1.07 14.12; C121 12.17 -2.22 16.10; H122 11.50 -1.97 16.92; H123 12.01 -3.16 15.59; H124 13.12 -1.73 16.02; Cl125 9.98 -1.38 15.10", "the path's end": "O83 13.16 0.87 12.03; O85 11.22 -1.81 12.22; O88 9.51 0.81 12.32; Y95 13.09 -3.02 12.90; Y97 9.68 -3.33 12.88; Y99 7.49 0.00 13.11; Y100 15.02 0.06 13.18; Y103 11.40 0.20 13.23; O115 11.35 2.34 13.75; O118 13.20 -1.05 14.23; C121 13.31 -1.38 15.62; H122 12.55 -0.85 16.21; H123 13.15 -2.46 15.79; H124 14.30 -1.12 16.01; Cl125 9.51 -1.13 14.92"}, "notes_on_the_results": {"doubts": ["Another proposed path, which might be lower, came to nothing in DFT. A self-consistent calculation didn't converge."]}, "run_times": ["search for the step's paths with the learned potential PET-MAD and D3(BJ) (125 atoms): 2,034 s on 16 vCPUs (AMD EPYC).", "starts for a second search with the learned potential PET-MAD and D3(BJ) (125 atoms): 326 s on 8 vCPUs (AMD EPYC).", "searches for saddles and their ends with a learned potential, and not DFT (125 atoms): 68 s on one shared H100.", "r²SCAN+rVV10 relaxation in VASP, with the learned potential PET-MAD choosing the steps, 8 runs (120 to 125 atoms): 823 to 3,000 s each on 32 vCPUs (AMD EPYC, Intel Xeon).", "r²SCAN+rVV10 single point in VASP, after a rough start in RPBE, 11 runs (120 to 125 atoms): 501 to 2,066 s each on 32 vCPUs (AMD EPYC, Intel Xeon).", "r²SCAN+rVV10 relaxation of a molecule in VASP, with the learned potential PET-MAD choosing the steps (5 atoms): 103 s on 8 vCPUs (AMD EPYC).", "r²SCAN+rVV10 single point of a molecule in VASP, after a rough start in RPBE (5 atoms): 135 s on 8 vCPUs (AMD EPYC).", "r²SCAN+rVV10 search for saddles and their ends in VASP, with the learned potential PET-MAD choosing the steps (125 atoms): 37,936 s on 32 vCPUs (AMD EPYC).", "rev-vdW-DF2 single point of a molecule in VASP, after a rough start in RPBE (5 atoms): 41 s on 8 vCPUs (AMD EPYC).", "RPBE single point of a molecule in VASP, after a rough start in RPBE (5 atoms): 19 s on 8 vCPUs (AMD EPYC).", "HSE06-D3(BJ) single point of a molecule in VASP, after a rough start in RPBE (5 atoms): 31 s on 8 vCPUs (AMD EPYC).", "rev-vdW-DF2 single point in VASP, after a rough start in RPBE, 4 runs (120 to 125 atoms): 494 to 1,355 s each on 16 vCPUs (AMD EPYC, Intel Xeon).", "RPBE single point in VASP, after a rough start in RPBE, 4 runs (120 to 125 atoms): 422 to 1,121 s each on 16 vCPUs (AMD EPYC, Intel Xeon).", "HSE06-D3(BJ) single point in VASP, after a rough start in RPBE, 4 runs (120 to 125 atoms): 1,695 to 10,933 s each on 32 vCPUs (AMD EPYC, Intel Xeon).", "r²SCAN+rVV10 force constants by finite differences in VASP, 4 runs (120 to 125 atoms): 10,879 to 13,667 s each on 32 vCPUs (AMD EPYC, Intel Xeon).", "r²SCAN+rVV10 force constants by finite differences in VASP (5 atoms): 600 s on 8 vCPUs (AMD EPYC)."]}